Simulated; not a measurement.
{"formula": "Nb3MoRu", "space_group": "Cmcm", "property": "orbital make-up of the electronic states", "method": {"name": "r²SCAN, with Löwdin's projections of the states", "program": "our DFT code", "known_error": "In our tests on 61 crystals, our DFT code and VASP agreed within 0.05 eV on a centre and 1 point on a share nine times in ten, but another choice of orbitals often changes a share by 10 to 60% of itself, and typically moves a centre by 0.1 eV, or by 0.3 for an early metal's d and 0.7 for a metal's p."}, "notes": ["Our DFT code projects the states on free atoms' orbitals, made orthogonal by Löwdin's method, and our own script averages over energy, so counts and shares are approximate.", "A shell's centre is the mean energy of the middle 80% of its filled states, over all its element's atoms, and its marks are the means around their 10% and 90% points. Its count includes its share of the bonds, so a formally empty shell has one too.", "Energies are from the Fermi level, and states are counted down to −12 eV, or −17 for Nb 4d and Mo 4d. A shell may have gaps between its marks, so its centre is a mean and needn't be a level. Weight in a distant band can pull a mark far out, and the centre too.", "Densities of states are of both spins, and are converged to about 5%, except beside narrow peaks and in dips. Those at the Fermi level are averaged over about 0.1 eV, so beside a steep edge they take in its tail.", "The rest of the states lies in shells that aren't named, such as most elements' outer s, or in no orbital, as between the atoms. Most metals' empty p shells aren't projected on, so their neighbours' counts and shares take in part of that weight."], "structure": {"cell": {"a": 4.523, "b": 16.225, "c": 4.517}, "sites": [["Nb", "4c", 0, 0.0549, 0.25], ["Nb", "4c", 0, 0.2502, 0.25], ["Nb", "4c", 0, 0.4459, 0.25], ["Mo", "4c", 0, 0.6514, 0.25], ["Ru", "4c", 0, 0.8491, 0.25]], "relaxed_in": "r²SCAN", "starting_structure": "a calculated one from the Alexandria database"}, "values": {"filled_shells": {"Nb 4d": {"electrons_per_atom": 4.1, "centre_eV": -2.61, "lower_mark_eV": -4.4, "upper_mark_eV": -0.9}, "Mo 4d": {"electrons_per_atom": 5.3, "centre_eV": -2.39, "lower_mark_eV": -4.4, "upper_mark_eV": -1.0}, "Ru 4d": {"electrons_per_atom": 7.2, "centre_eV": -3.22, "lower_mark_eV": -4.5, "upper_mark_eV": -1.4}}, "states_at_the_fermi_level_per_eV_per_atom": 0.43, "mean_states_per_eV_per_atom_in_ranges_from_the_fermi_level": {"−1.5 to 0 eV": 0.78, "−0.3 to 0 eV": 0.4, "0 to 0.3 eV": 0.43, "0 to 1.5 eV": 1.04}, "shares_at_the_fermi_level_percent": {"Nb 4d": 59, "Ru 4d": 13, "Mo 4d": 12, "the rest": 17}, "states_at_the_fermi_level_per_eV_per_atom_of_its_element": {"Nb 4d": 0.43, "Mo 4d": 0.26, "Ru 4d": 0.28}}, "ground_state": {"method": "r²SCAN", "program": "our DFT code", "energy_above_hull_meV_per_atom": 0, "magnetic_order": "none"}, "notes_on_the_results": {"notes": ["Within 1.5 eV of the Fermi level the density of states, per eV and atom and averaged over about 0.1 eV, is highest (1.55) at the lower end of that range. Within 1.5 eV of the Fermi level it is lowest (0.37) at −0.35 eV."]}, "run_times": {"this_property": ["Our DFT code, r²SCAN single point with density of states (10 atoms, 8×8×8 k-mesh, 15×15×15 k-mesh for the density of states): 41 s on 16 vCPUs (AMD EPYC)."]}}